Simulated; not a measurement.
{"formula": "EuMg2Sb2", "space_group": "P-3m1", "property": "a calculation that gave no result", "of": "relaxed structure and ground state", "method": {"name": "vdW-DF-cx", "program": "VASP 6.6.1", "in_general": "The crystal is relaxed with density functional theory in VASP, a plane-wave PAW code, using vdW-DF-cx, a nonlocal van der Waals functional, with spin. DFT starts from a learned potential's guess (PET-MAD or PET-OMat) where that lies near the starting structure, and from the starting structure too where the guess goes far. A few collinear magnetic orders are tried wherever a moment survives, and the relaxation keeps the starting symmetry unless such an order lowers it. All this is at 0 K, for perfectly ordered crystals, without zero-point energy, spin–orbit coupling or a Hubbard U. VASP gives the energies, forces and stresses, and our own optimiser moves the atoms and the cell, with the stress corrected for the finite cutoff."}, "notes": ["Its times may leave out other runs that it had begun."], "structure": {"relaxed_in": null, "starting_structure": "a measured one from the Crystallography Open Database", "before_relaxation": {"space_group": "P-3m1", "cell": {"a": 4.695, "c": 7.724}, "sites": [["Eu", "1a", 0, 0, 0], ["Mg", "2d", "1/3", "2/3", 0.3692], ["Sb", "2d", "1/3", "2/3", 0.7471]]}}, "notes_on_the_results": {"notes": ["The electrons did not reach self-consistency."]}, "run_times": {"this_calculation": ["VASP, vdW-DF-cx single point, 9 runs (spin-polarised): from 2.6 min (5 atoms, 36 k-points, light settings) to 38 min (10 atoms, 225 k-points) on 16 vCPUs, summing to 97 min.", "VASP, vdW-DF-cx single point (20 atoms, 96 k-points, spin-polarised, light settings): 21 min on 32 vCPUs (Intel Xeon).", "The learned potential PET-OMat, finite-difference Hessian to precondition DFT's relaxation (5 atoms): 8 s on 4 vCPUs (AMD EPYC).", "VASP, vdW-DF-cx relaxation (5 atoms, 196 k-points, spin-polarised, 4 steps): 12 min on 16 vCPUs (Intel Xeon).", "VASP, vdW-DF-cx single point with band energies, with its SCF unconverged, 2 runs (5 atoms, 450 k-points, spin-polarised): 34 to 50 min each on 16 vCPUs (AMD EPYC).", "VASP, check of an input that wasn't run, unfinished: 2 s on 16 vCPUs (AMD EPYC).", "Together these used 62 vCPU-hours."]}}